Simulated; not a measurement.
{"formula": "La3MgAl2O9", "space_group": "P-3m1", "property": "optical response and colour of a metal", "method": {"name": "r²SCAN", "program": "dft", "known_error": "In our tests on 21 metals, its reflectance near 633 nm missed the measured one by 4 percentage points in the median, but by 19 to 28 in copper, TiN and AuAl₂, and in an earlier test by 38 in VN."}, "notes": ["The spectrum is that of independent particles, without local fields or spin–orbit coupling. The free electrons' damping isn't calculated, but taken as 0.1 eV. The transitions between bands are smeared by 0.1 eV, and their lifetimes, which would smooth peaks and dips, are left out.", "A reflectance is a flat surface's at normal incidence, and the colour is that of its mirror reflection in daylight. They and ε are means over polarisations. The film is free-standing and has that mean ε, and the sunlight is AM1.5G. The sphere is far smaller than the wavelength, and a value for a range is a mean over photon energy. The dip is the lowest clear local minimum from 390 to 750 nm, and its place is only rough.", "These are the figures of the magnetic order that is given, and can change much with that order. The plasma energy and colour can be far off if the moments are false. r²SCAN misplaces the f levels of La, so the transitions from or to them are unreliable.", "The lowest plasmon is taken as the first energy at which ε₁ rises through zero with an ε₂ under 2, or under 5 if that zero is sharp. The strongest peak of energy loss can lie far higher.", "The remaining notes are on the crystal's structure and ground state.", "r²SCAN can give a metal moments that are too large, or that the real one lacks, and can choose the wrong order."], "caution": "The crystal's structure or ground state is in some doubt; see the notes after the results.", "structure": {"cell": {"a": 5.402, "c": 6.667}, "sites": [["La", "1a", 0, 0, 0], ["La", "2d", "1/3", "2/3", 0.3381], ["Mg", "1b", 0, 0, 0.5], ["Al", "2d", "1/3", "2/3", 0.8389], ["O", "3e", 0.5, 0, 0], ["O", "6i", 0.1722, 0.8278, 0.6748]], "relaxed_in": "r²SCAN", "starting_structure": "a calculated one from the Alexandria database"}, "values": {"unscreened_plasma_energy_of_free_electrons_eV": 1.62, "least_unscreened_plasma_energy_over_polarisations_eV": 1.26, "polarisation_of_plasmon_and_onset": "across c", "lowest_plasmon_eV": 1.24, "interband_onset_eV": null, "width_of_clear_window_above_plasmon_eV": 0.0, "reflectance_percent": {"450 nm": 10, "550 nm": 8, "633 nm": 6, "650 nm": 5}, "permittivity_at_633_nm": {"ε1": 2.7, "ε2": 0.17}, "dip_in_reflectance": {"wavelength_nm": 750, "reflectance_percent": 3}, "interband_ε2": {"0.5 eV": 5.7, "0.75 eV": 2.7, "1 eV": 1.7, "1.25 eV": 1.1, "1.5 eV": 0.86, "2 eV": 0.13, "3 eV": 0.04, "5 eV": 1.1}, "colour_CIELAB": {"L*": 34, "a*": -4, "b*": -6, "C*": 7}, "sunlight_absorbed_by_an_opaque_piece_percent": 82, "daylight_through_a_10_nm_film_percent": 96, "width_of_hyperbolic_range_eV": 0.0, "absorption_of_a_small_sphere_in_water_um2_per_um3": {"400 to 700 nm": 0.98, "700 to 1350 nm": 12}, "mean_interband_ε2_from_800_to_2500_nm": 2.0}, "ground_state": {"method": "r²SCAN", "program": "dft", "energy_above_hull_meV_per_atom": 77, "magnetic_order": "ferromagnetic", "kind_of_order_is_decided_in_this_method": false}, "notes_on_the_results": {"notes": ["The free electrons' plasma energy is 1.62 eV (1.8 across c and 1.3 along c). The plasmon is given for light polarised across c, where the crystal conducts best. With the transitions between bands, the lowest plasmon lies at 1.24 eV, where that polarisation's ε₁ rises through zero and ε₂, with the free electrons' part, is 1.4. By axis, the lowest plasmons are: 1.24 eV across c and 0.99 eV along c.", "Up to 8 eV, the mean ε₂ of the transitions between bands has local peaks of 0.28 at 2.4 eV and 4.4 at 5.8 eV. For light polarised across c, the ε₂ of the transitions between bands is already over 1 at 0.3 eV, the lowest energy that is looked at, so no onset is given. But it falls under 1 higher up. Counting only energies below 5 eV, it stays there longest from 1.48 eV, and that stretch ends at 4.96 eV. It is over 1 at the plasmon, so no clear window, in which it would stay under 1, opens there.", "At 633 nm, depending on the polarisation, it reflects 5% across c and 8% along c, a contrast of 3 points.", "Between 0.5 and 5 eV, a small sphere of it in water absorbs with its most prominent peak at 0.98 eV, where its cross-section for each volume is 33 μm² per μm³ and ε is −2.9 + 2.2i for the polarisation that absorbs most. The sphere's plasmon needs ε₁ near −3.5 and a small ε₂.", "From 0.99 eV to 1.23 eV, ε₁ is negative for one polarisation and positive for another. But to count as hyperbolic it has to be larger in size than ε₂ in both, and no such range is 0.05 eV wide. Within that stretch it comes nearest at 1.10 eV, where ε is −1.4 + 1.5i across c and 0.90 + 0.94i along c.", "The remaining notes are on the crystal's structure and ground state.", "The magnetic order is undecided, since a rougher run with opposed spins, which are slight within the atomic spheres, ended near or below parallel spins and wasn't followed up.", "The ground state's Fermi level lies about 0.2 eV below a gap of about 3.7 eV, with 1 hole between them for every 15 atoms. The crystal's carriers and moments are those of holes in its anions' p bands. A functional without exact exchange spreads such holes too far, and so can a hybrid on the same symmetric structure. A real crystal would probably trap them, on single anions or in bonds between two, and not be a magnetic metal."]}, "run_times": {"this_property": ["r²SCAN single point with independent-particle optics (15 atoms, 486 k-points, 144 bands, k·p interpolation between the k-points, spin-polarised): 1.7 min on 16 vCPUs (Intel Xeon)."]}}